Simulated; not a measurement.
{"formula": "Mg6VO8", "space_group": "Fm-3m", "property": "magnetic ground state among collinear orders", "method": {"name": "r²SCAN+U (U = 1 eV on V)", "program": "dft", "known_error": "On oxides and halides with a U in our tests, it told rightly whether a magnet has a net moment or is an antiferromagnet in 158 of 184, missed measured ordered moments by 0.3 μB on average, and gave an order to 10 of 11 that really have none."}, "notes": ["The moments are spins alone, and a site's is that within a sphere whose radius is about 0.4 of its atom's shortest bond.", "A U can give moments to a compound with one d electron that really has none, as it does the metal SrVO₃, and VO₂, whose ions really pair."], "caution": "Some of these results are doubtful; see the notes after them.", "structure": {"cell": {"a": 8.399}, "sites": [["Mg", "24d", 0, 0.25, 0.25], ["V", "4a", 0, 0, 0], ["O", "8c", 0.25, 0.25, 0.25], ["O", "24e", 0.2305, 0, 0]], "relaxed_in": "r²SCAN+U (U = 1 eV on V)", "starting_structure": "a calculated one from the Alexandria database"}, "values": {"magnetic_order": "ferromagnetic", "kind_of_order_is_decided_in_this_method": false, "net_moment_μB_per_formula_unit": 1.0, "magnetisation_T": 0.079, "site_moments_μB": {"V": 0.8}, "list_of_orders": [{"order": "spins opposed in half of the V–V pairs at 5.94 Å", "energy_meV_per_magnetic_atom": -0.1}, {"order": "parallel spins", "energy_meV_per_magnetic_atom": 0}, {"order": "spins opposed in 2/3 of the V–V pairs at 5.94 Å", "energy_meV_per_magnetic_atom": 0.8}, {"order": "no moments", "energy_meV_per_magnetic_atom": 825}]}, "ground_state": {"method": "r²SCAN+U", "program": "dft", "energy_above_hull_meV_per_atom": 25}, "notes_on_the_results": {"notes": ["By their coarse meshes of k-points, the list's energies can be several meV off.", "The lowest orders that were compared lie within 1 meV per magnetic atom of each other, so in this method the crystal would order only below about 10 K, if at all, unless other pairs of spins couple more strongly.", "The magnetic order is undecided, since the lowest states are too close to rank with confidence. One of them has opposed spins and no net moment, and the values are for another.", "This is the lowest state found from five collinear starts. The list's distances and energies, per V, are from rougher runs with fewer k-points, on the structure relaxed from parallel spins. With the full k-points, and relaxed only where that promised a gain, the best other state lies 0.2 meV per V higher. The gap depends on the order: in r²SCAN+U and on the same k-points, another state, with opposed spins and no net moment, has a gap that is 0.22 eV wider. In the list, the state at +825 is a metal.", "The electrons with a U may settle in several states, and this is the lowest that a search found in this cell. The orbitals with a U have less symmetry than the starting structure, and the atoms were free to follow. A run that starts from free atoms' orbitals, with high parallel spins, ends instead in a metal. Before DFT's relaxation, which may have begun from a structure that a learned potential had relaxed, that lies 27 meV per atom above the lowest state that a search of the orbitals finds."]}}